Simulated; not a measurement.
{"formula": "NaHgAsO4", "space_group": "Cmcm", "property": "refractive index and optical absorption", "method": {"name": "r²SCAN by independent particles, moved to HSE06's gap, without excitons, local fields, phonons or spin–orbit coupling", "program": "dft", "known_error": "In our tests on 54 crystals with direct gaps over 1.2 eV, it missed the refractive index measured below the gap by 3% on average, while Abbe numbers were about a quarter too high, and absorption near the edge was often only half the measured."}, "notes": ["Local fields, which are strong in a molecule or a molecular ion, would lower the index most along its bonds, and can halve the birefringence. If p, d or f levels of Hg form a band edge, spin–orbit coupling mixes them, which can brighten a weak or forbidden transition, though not one that parity forbids, and can shrink the spread between polarisations.", "The onsets share the error of HSE06's gap. In our tests on 150 semiconductors to which it gave 1 to 4 eV, HSE06 missed the measured gap by 0.3 eV on average, and was up to about 1 eV too narrow in ionic ones.", "The remaining notes are on the crystal's structure and ground state.", "The gap in r²SCAN is typically 20 to 30% too narrow, by our tests."], "structure": {"cell": {"a": 6.056, "b": 9.616, "c": 6.63}, "sites": [["Na", "4a", 0, 0, 0], ["Hg", "4c", 0, 0.3021, 0.25], ["As", "4c", 0, 0.6347, 0.25], ["O", "8f", 0, 0.2487, 0.5545], ["O", "8g", 0.2265, 0.5346, 0.25]], "relaxed_in": "r²SCAN", "starting_structure": "a calculated one, made by putting other elements into a structure from the Materials Project or the Crystallography Open Database and relaxing it with the learned potential PET-OMat"}, "values": {"refractive_index_at_long_wavelengths": 1.87, "electronic_permittivity": 3.49, "refractive_index_at_589_nm": 1.91, "refractive_index_at_589_nm_by_polarisation": {"along a": 1.82, "along b": 1.92, "along c": 2.0}, "birefringence_at_long_wavelengths": 0.162, "birefringence_at_589_nm": 0.184, "abbe_number": 26, "onset_of_direct_absorption_at_1_per_μm_eV": 3.86, "onset_above_band_gap_eV": 0.91, "onset_of_direct_absorption_at_10_per_μm_eV": 4.51, "direct_absorption_at_589_nm_per_μm": 0, "efficiency_of_an_ideal_solar_cell_0.5_μm_thick_by_direct_absorption_percent": 0.3}, "ground_state": {"method": "r²SCAN", "program": "dft", "energy_above_hull_meV_per_atom": 0, "magnetic_order": "none"}, "notes_on_the_results": {"notes": ["Every transition is moved up by 1.20 eV, which makes the least direct gap 3.44 eV, as in HSE06. The band gap in HSE06 is 2.95 eV, and without phonons nothing is absorbed between the two.", "The transition across r²SCAN's least direct gap, at Γ, is forbidden or nearly so: its Kane energy 2|p|²/m is under 0.01 eV. The first transition at that point whose mean Kane energy is 1 eV or more lies 0.64 eV higher.", "Direct absorption that is under 1 per μm, but can still matter in a thick piece, begins at the least direct gap of 3.44 eV.", "Some polarisation reaches 1 per μm at 3.70 eV, and at 4.08 eV all of them do, a spread of 0.39 eV. By axis, it is first reached at 4.08 eV along a, 4.04 eV along b and 3.70 eV along c.", "Up to 10 eV, the mean ε₂, smoothed by 0.1 eV, has peaks of 2.8 at 6.1 eV, 2.5 at 7.4 eV, 2.7 at 8.5 eV and 3.0 at 9.6 eV.", "Sunlight (AM1.5G) offers 2.1 mA/cm² above the band gap of 2.95 eV, of which a film 500 nm thick on a mirror, with no reflection at its front, absorbs 0.1 by direct transitions. With only the radiative loss of a perfect absorber with that gap, a film's efficiency would be 0.3%. With so indirect a gap a real film also absorbs with a phonon's help, as silicon does, and could be far more efficient."]}, "run_times": {"this_property": ["HSE06 single point with band energies (14 atoms, 48 k-points, bands at 3 k-points): 21 s on 16 vCPUs (Intel Xeon).", "r²SCAN single point with independent-particle optics (14 atoms, 96 k-points, 48-point k-mesh for the optics, 110 bands, k·p interpolation between the k-points): 52 s on 4 vCPUs (AMD EPYC).", "r²SCAN single point with independent-particle optics (14 atoms, 96 k-points, 1 k-point for the optics, 21 empty bands): 13 s on 4 vCPUs (AMD EPYC).", "Together these used 9.9 vCPU-minutes."]}}